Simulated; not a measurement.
{"formula": "NdYI6", "space_group": "C2", "property": "refractive index and optical absorption", "method": {"name": "r²SCAN+rVV10 by independent particles, moved to HSE06's gap, without excitons, local fields, phonons or spin–orbit coupling", "program": "our DFT code", "known_error": "We have no test with 4f electrons held in the core, and in our tests on 54 other crystals with direct gaps over 1.2 eV, it missed the refractive index measured below the gap by 3% on average."}, "notes": ["The onsets share the error of HSE06's gap. In our tests on six semiconductors with 4f electrons in the core, HSE06's gap was narrower than the measured one, mostly an edge of absorption, by 0.35 eV on average and by up to 0.6.", "Coordinates of k are in the reciprocal axes of the conventional cell.", "The remaining notes are on the crystal's structure and ground state.", "Nd is calculated as trivalent, with its 4f electrons held in the core, so their moment and levels are left out. Its PAW file is pslibrary's, regenerated with an added f projector that was set by agreement with VASP.", "The gap in r²SCAN+rVV10 is usually too narrow, but the 4f levels that are left out, above all Pr's and Tb's, can really lie inside a wide gap, and make the real one narrower still.", "With spin–orbit coupling a gap in r²SCAN+rVV10 is usually too narrow, so it needn't be nearer the real one than the gap without.", "The ground state's values with spin–orbit coupling are our DFT code's without it, plus the changes that VASP finds in r²SCAN, since our DFT code can't add it with our PAW files that hold 4f electrons in the core."], "caution": "Some of these results are doubtful; see the notes after them.", "values": {"refractive_index_at_long_wavelengths": 2.08, "electronic_permittivity": 4.32, "refractive_index_at_589_nm": 2.18, "refractive_index_at_589_nm_by_polarisation": {"perpendicular to the ab plane": 2.15, "along a": 2.19, "along b": 2.19}, "birefringence_at_long_wavelengths": 0.033, "birefringence_at_589_nm": 0.044, "abbe_number": 15, "onset_of_direct_absorption_at_1_per_μm_eV": 3.84, "onset_above_band_gap_eV": 0.42, "onset_of_direct_absorption_at_10_per_μm_eV": 4.01, "direct_absorption_at_589_nm_per_μm": 0, "efficiency_of_an_ideal_solar_cell_0.5_μm_thick_by_direct_absorption_percent": 0.3}, "structure": {"cell": {"a": 7.618, "b": 13.184, "c": 7.458, "beta": 109.89}, "sites": [["Nd", "2a", 0, 0, 0], ["Y", "2a", 0, 0.333, 0], ["I", "4c", 0.2415, 0.1708, 0.2559], ["I", "4c", 0.2401, 0.334, 0.7497], ["I", "4c", 0.2474, 0.4938, 0.2522]], "relaxed_in": "r²SCAN+rVV10", "starting_structure": "a calculated one from the Open Quantum Materials Database"}, "ground_state": {"method": "r²SCAN+rVV10", "program": "our DFT code", "energy_above_hull_meV_per_atom": 26, "magnetic_order_without_4f_moments": "none"}, "notes_on_the_results": {"notes": ["Every transition is moved up by 0.57 eV, which makes the least direct gap 3.45 eV, as in HSE06. The band gap in HSE06 is 3.42 eV, and without phonons nothing is absorbed between the two.", "The transition across r²SCAN+rVV10's least direct gap, at the zone-boundary point k = (0, 1, 0), is forbidden or nearly so: its Kane energy 2|p|²/m is under 0.01 eV. The first transition at that point whose mean Kane energy is 1 eV or more lies 0.53 eV higher.", "Direct absorption that is under 1 per μm, but can still matter in a thick piece, begins at the least direct gap of 3.45 eV.", "The polarisations' onsets lie close together: their spread, from where one reaches 1 per μm to where all do, is 0.04 eV.", "Up to 10 eV, the mean ε₂, smoothed by 0.1 eV, has peaks of 7.5 at 4.4 eV, 6.5 at 6.5 eV and 5.3 at 8.3 eV.", "Local fields would lower the index and the absorption most for light polarised perpendicular to its layers. In our tests on four layered semiconductors, that index less the one within the layers was 0.2 to 0.6 too high, so a large birefringence may be half the real one, and a small one many times too small or of the wrong sign. If p, d or f levels of I form a band edge, spin–orbit coupling mixes them, which can brighten a weak or forbidden transition, though not one that parity forbids. The 4f electrons of Nd are held in the core, so every transition from or to them is missing, and the real crystal can absorb light below these onsets.", "Spin–orbit coupling, which is left out, narrows the least direct gap by an estimated 0.13 eV, and may move the onsets by as much. A solar cell's efficiency could be far from this one.", "The remaining notes are on the crystal's structure and ground state.", "The ground state's band edges weren't searched for again with spin–orbit coupling, so its gap with that may be too wide."]}, "run_times": {"this_property": ["Our DFT code, HSE06 single point with band energies (8 atoms, 3×3×3 k-mesh, bands at 5 k-points): 3.5 min on 16 vCPUs (Intel Xeon).", "Our DFT code, r²SCAN+rVV10 single point with independent-particle optics (8 atoms, 60 k-points, 131 bands, k·p interpolation between the k-points): 3.3 min on 4 vCPUs (Intel Xeon).", "Our DFT code, r²SCAN+rVV10 single point with independent-particle optics (8 atoms, 60 k-points, 1 k-point for the optics, 33 empty bands): 1.8 min on 4 vCPUs (Intel Xeon).", "Together these used 76 vCPU-minutes."]}}